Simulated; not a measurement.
{"formula": "Y3Co2Si7", "space_group": "Amm2", "property": "electric field gradients and quadrupole couplings", "method": {"name": "r²SCAN", "program": "dft", "known_error": "In our tests on 74 crystals, 83 quadrupole couplings of various elements lay typically 10% from the measured ones, and within 25% four times in five, though small ones can be far off."}, "notes": ["The gradients are for atoms at rest. Vzz is the tensor's principal value of largest size. A coupling is the size of eQVzz/h, for the isotope's tabulated quadrupole moment Q (Stone, IAEA, INDC(NDS)-0833, 2021). A site's number counts its element's sites in the structure's order.", "The remaining notes are on the crystal's structure and ground state.", "r²SCAN puts the magnetic metals Cr, Fe and Co too low in energy beside many of their compounds, so one that has been made can seem unstable, most of all where that element is among its competing phases."], "caution": "Some of these results are doubtful; see the notes after them.", "structure": {"cell": {"a": 4.04, "b": 3.988, "c": 24.656}, "sites": [["Y", "2a", 0, 0, 0], ["Y", "2a", 0, 0, 0.3688], ["Y", "2b", 0.5, 0, 0.6833], ["Co", "2b", 0.5, 0, 0.5548], ["Co", "2b", 0.5, 0, 0.8142], ["Si", "2a", 0, 0, 0.2033], ["Si", "2a", 0, 0, 0.5946], ["Si", "2a", 0, 0, 0.775], ["Si", "2b", 0.5, 0, 0.0942], ["Si", "2b", 0.5, 0, 0.2749], ["Si", "2b", 0.5, 0, 0.4636], ["Si", "2b", 0.5, 0, 0.9061]], "relaxed_in": "r²SCAN", "starting_structure": "a calculated one, made by putting other elements into a structure from the Materials Project or the Crystallography Open Database and relaxing it with the learned potential PET-OMat"}, "values": {"sites": {"Y1": {"Vzz_1e21_V_per_m2": -0.87, "asymmetry": 0.83}, "Y2": {"Vzz_1e21_V_per_m2": 1.38, "asymmetry": 0.77}, "Y3": {"Vzz_1e21_V_per_m2": -1.15, "asymmetry": 0.68}, "Co1": {"Vzz_1e21_V_per_m2": 0.9, "asymmetry": 0.13, "Vzz_axis": "along a", "isotope": "59Co", "quadrupole_coupling_size_MHz": 9.17, "highest_NQR_line_MHz": 1.96}, "Co2": {"Vzz_1e21_V_per_m2": 0.1, "asymmetry": 0.91, "Vzz_axis": "along a", "isotope": "59Co", "quadrupole_coupling_size_MHz": 0.977, "highest_NQR_line_MHz": 0.191}, "Si1": {"Vzz_1e21_V_per_m2": 2.51, "asymmetry": 0.24}, "Si2": {"Vzz_1e21_V_per_m2": 6.42, "asymmetry": 0.04}, "Si3": {"Vzz_1e21_V_per_m2": 5.22, "asymmetry": 0.44}, "Si4": {"Vzz_1e21_V_per_m2": 7.03, "asymmetry": 0.16}, "Si5": {"Vzz_1e21_V_per_m2": 5.83, "asymmetry": 0.55}, "Si6": {"Vzz_1e21_V_per_m2": 2.7, "asymmetry": 0.29}, "Si7": {"Vzz_1e21_V_per_m2": 2.89, "asymmetry": 0.33}}}, "ground_state": {"method": "r²SCAN", "program": "dft", "energy_above_hull_meV_per_atom": 44, "magnetic_order": "none"}, "notes_on_the_results": {"notes": ["At Co2, a coarser mesh of k-points changes the gradient by 35%.", "By Löwdin's projections, Co1's d orbitals hold 8.07 electrons, and dxy + dx²−y² − (dxz + dyz)/2 − dz² is +0.04, with z along the axis of Vzz; Co2's d orbitals hold 8.09 electrons, and dxy + dx²−y² − (dxz + dyz)/2 − dz² is +0.01, with z along the axis of Vzz. These counts move charge from anions to cations, so they compare only between sites with like neighbours, and to about 0.03 electron. A positive imbalance makes Vzz more positive, but uneven p orbitals, which aren't counted, often outweigh it.", "At Y1, Y2, Y3, Si1, Si2, Si3, Si4, Si5, Si6 and Si7, a coarser mesh of k-points may change the gradient by up to a quarter, or by 0.04 × 10²¹ V/m² where it is small.", "Where the asymmetry is near 1, Vzz's sign and axis say little."]}, "run_times": {"this_property": ["r²SCAN single point with electric field gradients, 2 runs (12 atoms): 26 s (560 k-points) and 33 s (960 k-points) on 16 vCPUs (Intel Xeon).", "r²SCAN single point (12 atoms, 800 k-points): 24 s on 16 vCPUs (Intel Xeon).", "Together these used 22 vCPU-minutes."]}}